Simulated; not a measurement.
{"formula": "Ca3Mg7Sn4", "space_group": "C2/m", "property": "plasma frequency and Fermi velocity", "method": {"name": "r²SCAN", "program": "The DFT code and BoltzTraP2 26.3.1", "known_error": "In our tests on 28 metals, its plasma frequencies missed the measured ones by 13% in the median and were mostly too high, most of all in the magnets Fe and FeSn, at 1.7 and 2.6 times the measured."}, "notes": ["BoltzTraP2 interpolated the bands from 1231 irreducible k-points. The sums over the Fermi surface are at 300 K, without spin–orbit coupling. The plasma frequency is Drude's, unscreened. All electrons are taken to have one mean free path λ, which isn't calculated. Correlations that make electrons heavier are left out."], "structure": {"cell": {"a": 17.497, "b": 4.621, "c": 10.842, "beta": 124.5}, "sites": [["Ca", "2a", 0, 0, 0], ["Ca", "4i", 0.3042, 0, 0.2972], ["Mg", "2c", 0, 0, 0.5], ["Mg", "4i", 0.163, 0, 0.4329], ["Mg", "4i", 0.3195, 0, 0.9801], ["Mg", "4i", 0.4889, 0, 0.6899], ["Sn", "4i", 0.1171, 0, 0.8314], ["Sn", "4i", 0.344, 0, 0.7392]], "relaxed_in": "r²SCAN", "starting_structure": "a calculated one from the Alexandria database"}, "values": {"plasma_frequency_eV": 2.21, "rms_fermi_velocity_1e5_m_per_s": 3.83, "resistivity_times_mean_free_path_1e-16_ohm_m2": 41.9, "lowest_plasma_frequency_eV": 1.91, "highest_plasma_frequency_eV": 2.46, "resistivity_times_mean_free_path_along_best_axis_1e-16_ohm_m2": 37.3, "resistivity_times_mean_free_path_along_worst_axis_1e-16_ohm_m2": 54.4}, "ground_state": {"method": "r²SCAN", "program": "dft", "energy_above_hull_meV_per_atom": 52, "magnetic_order": "none"}, "notes_on_the_results": {"notes": ["The plasma frequency is 2.46 eV along b, 2.24 at 12° from the normal to the bc plane and 1.91 at 12° from c, with a root mean square of 2.21. On their own k-mesh, these sums have 0.33 states per eV and atom at the Fermi level.", "The resistivity times λ is 37.3 × 10⁻¹⁶ Ω m² along b, 38.0 at 16° from the normal to the bc plane and 54.4 at 16° from c, with a harmonic mean of 41.9."]}, "run_times": {"this_property": ["r²SCAN single point with band energies, 7 runs (14 atoms, 135 k-points): from 9 s (bands at 69 k-points) to 89 s (bands at 320 k-points) on 16 vCPUs, summing to 5.8 min.", "BoltzTraP2, band interpolation and Boltzmann transport, 4 runs (14 atoms): from 3 s (6 bands, 69 irreducible k-points) to 8 s (7 bands, 1,231 irreducible k-points) on 4 vCPUs (AMD EPYC), summing to 17 s.", "Together these used 93 vCPU-minutes."]}}